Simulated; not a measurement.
{"formula": "Sc2CCl2", "space_group": "P-3m1", "property": "Bader charges", "method": {"name": "r²SCAN+rVV10, with Bader's analysis of the density", "program": "our DFT code", "known_error": "In our tests on over 100 crystals, our DFT code's and VASP's mean charges of an element differed by 0.01 e in the median, and by about 0.3 e at most, in perchlorates, where our DFT code's match a calculation with all the electrons."}, "notes": ["A Bader charge is not an oxidation state: in a salt it's usually smaller, and in an alloy it also counts how the atoms share the space.", "Our own script averages the atoms' charges, and gives any maximum of the density on a bond between two like atoms of a non-metal or metalloid to those atoms."], "caution": "The crystal's structure or ground state is in some doubt; see the notes after the results.", "structure": {"cell": {"a": 3.427, "c": 8.864}, "sites": [["Sc", "2d", "1/3", "2/3", 0.1385], ["C", "1a", 0, 0, 0], ["Cl", "2d", "1/3", "2/3", 0.6741]], "relaxed_in": "r²SCAN+rVV10", "starting_structure": "a calculated one from the Materials Project"}, "values": {"mean_charges_e": {"Sc": 1.82, "C": -2.17, "Cl": -0.73}, "mean_basin_volumes_Å3": {"Sc": 9.6, "C": 18.0, "Cl": 26.5}}, "ground_state": {"method": "r²SCAN+rVV10", "program": "our DFT code", "energy_above_hull_meV_per_atom": 0, "magnetic_order": "none"}, "notes_on_the_results": {"notes": ["The remaining notes are on the crystal's structure and ground state.", "At its size, the gap in r²SCAN+rVV10 is typically 20 to 40% too narrow, by our tests, and can be under half the real one."]}, "run_times": {"this_property": ["Our DFT code, r²SCAN+rVV10 single point with Bader charges (5 atoms, 605 k-points): 12 s on 4 vCPUs (Intel Xeon)."]}}